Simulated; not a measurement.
{"material": "amorphous Sb₃₇Ge₂₇Te₃₆", "family": "selector and phase-change alloys", "design": {"base": "Ge", "second": "Sb", "second_percent": 37, "third": "Te", "third_percent": 36, "fourth": null, "fourth_percent": 0}, "nominal_atomic_percent": {"Ge": 27.0, "Sb": 37.0, "Te": 36.0}, "method": "One cell of this glass, which learned potentials quenched from the melt and DFT then relaxed. One cell's values scatter about the glass's. The melts were cooled under a load, which was chosen to bring six trial glasses near their measured densities. So fast a quench leaves more disorder than a real glass has, and the composition may really crystallise or unmix. VASP then calculated the cells in r²SCAN+rVV10 at one k-point, without spin. A cell counts as relaxed if no force is over 0.15 eV/Å. A learned potential proposes how the ions follow a strain or a field, and directions in which it slides are pinned. That can leave one cell's modulus a fifth too high. The moduli are Voigt's averages, an upper bound. Neighbours are counted within 0.4 Å of the sum of their covalent radii but not across four-membered rings, and their means are over the atoms. The mean bond length averages each kind of bond's median. The formation energy is from the elements' crystals and molecules, whose runs had their own cutoff and k-meshes, with no correction. The electrons' responses are plain r²SCAN's. The spectrum is of independent electrons on a finer mesh, with the empty bands raised by HSE06's shift. Tauc's line is fitted where α is 100,000 to 400,000 per cm. The index is at 1550 nm, from that spectrum alone. The index leaves out the defects' absorption, below the Tauc gap or under 0.25 eV in r²SCAN. A nearly gapless cell's index can be a fifth from the others'.", "check_against_measurements": {"summary": "Against measurements on chalcogenide films and glasses, this method's mean error, and its root-mean-square error in a change, were: density 3% low and 4% (32 cases, and 1 with no value); Young's modulus 14% low and 20% (32 cases); index 7% high and 11% (18 cases); dielectric constant κ 4% high and 24% (8 cases, and 2 with no value); Tauc gap 22% low and 29% (27 cases). Over amorphous materials of all sorts, they were 1% high and 2% for 50 bond lengths, and 1% high and 13% for 53 coordination numbers. Between like materials the Tauc gap did no better than predicting no change. There were too few cases to judge dielectric constant κ. No formation energy or thermal conductivity was compared.", "properties": {"density": {"bar": "met", "least_change_taken_as_resolved": "10%"}, "Young's modulus": {"bar": "missed, with an error in a change of 20%, against a bar of 13% and 44% for predicting no change", "least_change_taken_as_resolved": "22%"}, "refractive index": {"bar": "missed, with an error in a change of 11%, against a bar of 3.5% and 22% for predicting no change", "least_change_taken_as_resolved": "13%"}, "mean bond length": {"bar": "missed, with an error in a change of 2.7% among films, against a bar of 2% and 22% for predicting no change", "least_change_taken_as_resolved": "4%"}, "mean coordination number": {"bar": "missed, with an error in a change of 13% (15% among films), against a bar of 10% and 69% for predicting no change", "least_change_taken_as_resolved": "17%"}}, "failed": {"Tauc gap, between like materials": "an error in a change of 29%, against a bar of 9% and 24% for predicting no change"}}, "atoms_in_the_cell": {"Ge": 26, "Sb": 36, "Te": 35}, "density_g_per_cm3": 5.959, "youngs_modulus_gpa": 32.72, "mean_coordination": 3.072, "mean_bond_length_angstrom": 2.817, "formation_energy_ev_per_atom": 0.068, "refractive_index": 5.346, "bulk_modulus_gpa": 26.755, "shear_modulus_gpa": 12.622, "hse06_gap_between_levels_at_gamma_ev": 0.333, "failures": ["It gave no response to a field. Its gap in r²SCAN is under 0.25 eV, which is too narrow for a finite field."], "structure_from_the_learned_potential": {"cubic_cell_side_angstrom": 14.351, "positions_angstrom": {"Ge": [[10.066, 14.349, 2.262], [13.805, 9.32, 14.175], [11.019, 0.7, 11.067], [14.204, 6.702, 10.694], [3.396, 11.892, 12.494], [10.484, 5.82, 4.341], [13.822, 6.3, 2.27], [11.587, 3.601, 4.508], [4.224, 8.94, 4.061], [14.034, 12.654, 11.828], [10.975, 12.689, 10.119], [0.68, 11.382, 2.733], [12.026, 6.262, 11.666], [13.173, 2.575, 6.187], [3.425, 4.531, 0.38], [8.39, 6.338, 10.722], [3.741, 13.004, 5.073], [6.817, 5.34, 14.215], [5.143, 8.477, 11.636], [8.875, 12.098, 9.002], [0.809, 0.304, 0.537], [10.687, 3.952, 0.446], [7.174, 7.768, 6.848], [5.19, 0.444, 1.982], [8.882, 5.948, 6.204], [9.249, 1.836, 0.709]], "Sb": [[1.473, 7.663, 12.551], [8.482, 11.425, 5.021], [11.151, 12.263, 4.396], [11.713, 3.636, 11.974], [6.171, 4.604, 3.902], [8.425, 13.68, 6.908], [2.831, 13.654, 9.947], [3.811, 1.273, 11.787], [2.096, 1.662, 8.368], [5.435, 13.648, 8.62], [11.989, 10.434, 6.479], [10.884, 5.806, 8.004], [13.116, 6.9, 6.584], [11.255, 0.148, 6.661], [12.514, 3.359, 9.041], [1.607, 8.326, 5.049], [10.514, 7.783, 10.078], [0.814, 1.332, 4.656], [0.602, 4.672, 6.566], [0.319, 2.839, 12.164], [3.586, 6.43, 10.863], [3.794, 3.065, 4.673], [7.701, 3.559, 6.229], [2.354, 7.777, 7.848], [6.588, 11.064, 0.965], [14.113, 8.573, 8.82], [6.085, 1.742, 9.968], [3.187, 10.469, 8.487], [0.899, 4.453, 9.822], [1.545, 13.652, 6.537], [5.817, 9.733, 9.407], [10.61, 12.795, 0.083], [6.755, 12.123, 10.664], [12.824, 12.645, 8.237], [11.975, 7.903, 3.821], [9.944, 8.397, 1.575]], "Te": [[4.891, 4.42, 12.476], [5.115, 13.862, 13.582], [1.507, 10.183, 10.885], [8.676, 3.95, 11.634], [12.081, 10.84, 1.75], [4.975, 6.695, 5.597], [12.154, 7.082, 14.171], [13.818, 0.942, 9.898], [12.695, 3.39, 2.149], [4.486, 3.244, 8.229], [7.396, 7.72, 12.746], [1.563, 5.463, 3.994], [9.867, 1.739, 8.786], [4.79, 6.456, 1.439], [3.017, 2.379, 1.957], [11.914, 10.897, 11.792], [0.942, 5.09, 14.129], [13.826, 14.015, 2.831], [3.356, 12.291, 2.607], [6.574, 6.065, 8.893], [9.303, 9.887, 7.653], [9.087, 5.562, 2.095], [9.444, 2.108, 4.471], [6.793, 2.639, 1.321], [5.425, 0.715, 4.997], [4.231, 9.655, 13.788], [8.76, 10.736, 13.557], [5.015, 10.83, 5.962], [8.808, 0.535, 12.743], [7.703, 13.233, 2.721], [7.212, 8.884, 2.673], [1.127, 8.579, 1.801], [0.52, 10.978, 5.456], [1.152, 12.059, 14.065], [12.779, 0.285, 13.551]]}}, "structure_relaxed_by_dft": {"cubic_cell_side_angstrom": 14.41, "positions_angstrom": {"Ge": [[10.258, 0.076, 2.456], [13.899, 9.41, 14.059], [11.05, 0.807, 11.143], [14.304, 6.621, 10.73], [3.468, 11.935, 12.419], [10.529, 5.939, 4.268], [13.757, 6.584, 2.367], [11.631, 3.704, 4.494], [4.32, 8.886, 4.049], [14.018, 12.838, 11.858], [10.968, 12.865, 10.165], [0.746, 11.399, 2.731], [12.105, 6.23, 11.709], [13.319, 2.773, 6.149], [3.396, 4.598, 0.485], [8.426, 6.323, 10.815], [3.766, 13.009, 4.999], [6.842, 5.412, 14.288], [5.051, 8.464, 11.666], [8.861, 12.269, 9.06], [0.844, 0.307, 0.537], [10.789, 3.774, 0.452], [7.183, 7.812, 6.934], [5.325, 0.499, 1.941], [8.918, 6.065, 6.15], [9.333, 1.71, 0.679]], "Sb": [[1.589, 7.567, 12.599], [8.413, 11.569, 5.126], [11.191, 12.108, 4.556], [11.798, 3.608, 12.216], [6.204, 4.627, 3.97], [8.541, 13.873, 6.941], [2.843, 13.717, 9.916], [3.895, 1.325, 11.744], [1.928, 1.648, 8.38], [5.409, 13.711, 8.588], [11.9, 10.352, 6.75], [10.889, 5.818, 8.009], [13.148, 6.903, 6.608], [11.38, 14.385, 6.505], [12.501, 3.294, 8.798], [1.734, 8.362, 5.091], [10.558, 7.767, 10.113], [0.794, 1.305, 4.636], [0.693, 4.747, 6.662], [0.328, 2.859, 12.313], [3.552, 6.239, 10.84], [3.874, 3.041, 4.766], [7.738, 3.665, 6.332], [2.404, 7.823, 7.941], [6.533, 10.997, 1.053], [14.161, 8.51, 8.831], [6.102, 1.818, 9.819], [3.136, 10.548, 8.575], [1.194, 4.397, 10.022], [1.546, 13.661, 6.461], [5.783, 9.814, 9.447], [10.608, 12.733, 0.054], [6.73, 12.213, 10.699], [12.872, 12.644, 8.32], [11.839, 8.207, 3.827], [10.006, 8.443, 1.509]], "Te": [[4.866, 4.342, 12.66], [5.138, 13.977, 13.589], [1.58, 10.144, 11.011], [8.653, 4.023, 11.943], [12.33, 10.774, 1.5], [4.973, 6.699, 5.647], [12.251, 7.18, 14.143], [13.827, 0.961, 10.051], [12.759, 3.239, 2.169], [4.299, 3.275, 8.182], [7.362, 7.774, 12.755], [1.465, 5.532, 4.019], [9.977, 1.969, 8.889], [4.804, 6.549, 1.486], [3.106, 2.373, 1.998], [11.753, 11.16, 12.045], [0.907, 5.111, 14.32], [13.9, 13.96, 2.803], [3.32, 12.497, 2.483], [6.671, 5.971, 8.916], [9.219, 9.936, 7.833], [9.195, 5.571, 1.966], [9.491, 2.156, 4.514], [6.914, 2.656, 1.214], [5.503, 0.651, 4.97], [4.268, 9.743, 13.892], [8.621, 10.777, 13.605], [5.03, 10.834, 5.943], [8.829, 0.46, 12.787], [7.878, 13.276, 2.734], [7.283, 8.796, 2.746], [1.134, 8.59, 1.738], [0.495, 11.037, 5.442], [1.222, 12.145, 13.984], [12.826, 0.255, 13.642]]}}, "run_times": ["melt and quench on a learned NEP in LAMMPS, and an anneal on PET-MAD-S 1.6, 6 runs (97 to 103 atoms): 793 to 879 s each on 4 vCPUs (AMD EPYC).", "r²SCAN+rVV10 relaxation in VASP, 6 runs (97 to 103 atoms): 616 to 933 s each on 16 vCPUs (AMD EPYC, Intel Xeon).", "r²SCAN response to a field in VASP, with no result, 2 runs: 59 to 64 s each on 16 vCPUs (AMD EPYC).", "r²SCAN+rVV10 elastic constants in VASP, 6 runs (97 to 103 atoms): 690 to 1,100 s each on 16 vCPUs (AMD EPYC, Intel Xeon).", "HSE06 levels in VASP, 4 runs (97 to 103 atoms): 133 to 244 s each on 16 vCPUs (AMD EPYC, Intel Xeon).", "r²SCAN optical spectrum in VASP, 4 runs (97 to 103 atoms): 364 to 557 s each on 16 vCPUs (AMD EPYC).", "r²SCAN response to a field in VASP, 2 runs (97 to 103 atoms): 1,710 to 1,745 s each on 16 vCPUs (Intel Xeon).", "r²SCAN+rVV10 force constants in VASP, 2 runs (97 to 103 atoms): 494 to 683 s each on 16 vCPUs (AMD EPYC)."]}